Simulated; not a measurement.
{"formula": "Cs2PbHg2Te4", "space_group": "C2/m", "property": "band gap", "method": {"name": "HSE06, without phonons or spin–orbit coupling, but for the values that name the coupling", "program": "dft", "known_error": "In our tests on 150 semiconductors to which it gave 1 to 4 eV, HSE06 missed the measured gap by 0.3 eV on average, and was up to about 1 eV too narrow in ionic ones."}, "notes": ["HSE06's band edges were sought on its k-mesh, at points where the ground state's bands lie at or near their edges, and where its own levels pointed to a narrower gap. So a place that symmetry doesn't fix is usually taken from those bands, and is only rough.", "The change that spin–orbit coupling makes to the gap is from HSE06 made self-consistent with it.", "In our tests on 16 gaps under 4 eV, HSE06 with the coupling was 0.2 eV narrower than measured on average, and it can be 1 eV narrower in an ionic crystal.", "Coordinates of k are in the reciprocal axes of the conventional cell."], "values": {"band_gap_eV": 1.1, "gap_type": "indirect", "valence_top_at": "near k = (0.84, 0.22, −0.49)", "conduction_bottom_at": "Γ", "least_direct_gap_eV": 1.4, "least_direct_gap_at": "Γ", "band_gap_with_spin_orbit_eV": 0.97, "least_direct_gap_with_spin_orbit_eV": 1.01}, "structure": {"cell": {"a": 17.391, "b": 4.711, "c": 8.836, "beta": 108.78}, "sites": [["Cs", "4i", 0.1315, 0, 0.5665], ["Pb", "2a", 0, 0, 0], ["Hg", "4i", 0.3363, 0, 0.0245], ["Te", "4i", 0.2005, 0, 0.176], ["Te", "4i", 0.4896, 0, 0.2489]], "relaxed_in": "r²SCAN+rVV10", "starting_structure": "a calculated one from the Alexandria database"}, "ground_state": {"method": "r²SCAN+rVV10", "program": "dft", "energy_above_hull_meV_per_atom": 0, "band_gap_eV": 0.69, "band_gap_with_spin_orbit_eV": 0.59, "magnetic_order": "none"}, "notes_on_the_results": {"notes": ["The coupling changes the ground state's gap by at most a third, and on average narrows its direct gaps by under a third of the least one, so the bands are taken not to be inverted by it."]}, "run_times": {"this_property": ["HSE06 single point with band energies, 3 runs (9 atoms): from 21 s (12 k-points, bands at 6 k-points) to 44 s (48 k-points, bands at 6 k-points) on 16 vCPUs (Intel Xeon), summing to 93 s.", "HSE06+SOC single point with band energies (9 atoms, 30 k-points, bands at 2 k-points): 91 s on 32 vCPUs (Intel Xeon).", "Together these used 73 vCPU-minutes."]}}